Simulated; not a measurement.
{"material": "amorphous Al₁O₁.₀₉N₀.₂₇ on SiGe", "family": "amorphous insulators on silicon, germanium and other cubic channels", "design": {"channel": "SiGe", "host": "Al", "guest": null, "share": 0.2, "nitrogen": 0.2}, "what": "one periodic stack of amorphous Al₁O₁.₀₉N₀.₂₇ and SiGe(001), with two interfaces", "formula": "Al64Ge44N20O82Si44", "method": "A stack is periodic, with two abrupt interfaces on SiGe(001), and has no native oxide, interlayer, hydrogen or fixed charge. The insulator has just enough extra anions to take the electrons of the faces' cut bonds. The channel is an unstrained, ordered cell of eight atoms, and not a random alloy. The insulator was melted and quenched between the faces by the learned potential PET-MAD, with every mass set to 25 u, under restraints that keep the channel whole, its back bonds free of anions, the anions apart and the film unpolarised. Then r²SCAN relaxed it for up to about eight steps at one k-point, with the channel's inner planes held, and lined up the two sides by the potentials at their atoms. The insulator's edges are medians over 6 cells of the glass alone, which PET-MAD quenched and r²SCAN relaxed. They are from PBE0 with 1/ε∞ of exact exchange, in one snapshot of PET-MAD's zero-point and 300 K vibrations. The channel's edges are HSE06's at r²SCAN's lattice, with the valence edge raised as spin–orbit coupling raises r²SCAN's. The code is our DFT code, but for the channel's lattice and spin–orbit shift and the glass's ε∞, which are VASP's.", "check_against_measurements": {"summary": "This method failed its check, against internal photoemission from one group on 12 channels and photoemission from seven groups on silicon. Between channels, a change in the insulator's conduction edge over the channel's valence edge was 0.68 eV off (root mean square), where 0.5 was allowed and predicting no change gives 0.70. A change of insulator was 0.69 eV off for electrons, against 0.64, and 0.87 for holes, against 0.92. Without silica, both were about twice as far off as predicting no change. Against internal photoemission, the conduction edges of insulators other than silica lay 0.5 eV too low on silicon, on average, and 0.5 eV too high on germanium. Barriers for holes were 0.7 eV too high on average, and Al₂O₃'s and HfO₂'s on silicon 0.9 to 2.3 eV too high. Nine of the alloy channels weren't compared, SiGe among them. The channel's gap, which the barrier for electrons subtracts, is unchecked, as are the density, the permittivity and the bonds.", "properties": {}}, "caveats": ["The potential feels no long-range field, and it sets where the ions near the interface end up, and so the interface's dipole. Melting eight pairs again in r²SCAN moved their mean barriers by up to 0.7 eV, and the standard errors leave that out.", "A stack has a gap if r²SCAN gives it over 0.3 eV at its one k-point. The others are averaged in, and the mean is unsound if they are the majority.", "By our own rule, a cell is partly crystallised if its cations' strongest Bragg peak is over half a perfect crystal's. Glassy ones have 0.15 to 0.4 of it, and some lie between.", "The hybrid's gaps of these glasses can miss those of real films by about 2 eV either way. Silica's is 9.9 eV against a measured 8.9 (Afanas'ev and Stesmans, 2000)."], "this_stack": {"electron_barrier_ev": 2.311, "hole_barrier_ev": 2.727, "r2scan_gap_at_one_k_point_ev": 0.042}, "mean_of_all_stacks": {"electron_barrier_ev": 2.068, "hole_barrier_ev": 2.974, "percent_with_a_gap": 70.0}, "partly_crystallised": false, "strongest_bragg_peak_of_the_cations": 0.198, "mean_atom_of_the_channel_faces": {"bonds_to_insulator_anions": 1.812, "bonds_to_insulator_cations": 0.25, "bonds_along_the_face": 0.125, "share_with_under_four_bonds": 0.062}, "largest_force_left_ev_angstrom": 0.042, "quench_ps": 13.8, "structure_from_learned_potential": {"lattice_angstrom": [[11.106, 0.0, 0.0], [0.0, 11.106, 0.0], [0.0, 0.0, 31.814]], "sites_fractional": [["Si", 0.0323, 0.034, 0.4394], ["Ge", 0.233, 0.2367, 0.4347], ["Si", 0.0059, 0.5093, 0.4338], ["Ge", 0.2019, 0.7226, 0.4342], ["Si", 0.5108, 0.99, 0.436], ["Ge", 0.6995, 0.2109, 0.4467], ["Si", 0.5167, 0.5282, 0.4386], ["Ge", 0.7242, 0.7567, 0.4326], ["Si", 0.1215, 0.3801, 0.391], ["Ge", 0.382, 0.1215, 0.3951], ["Si", 0.1141, 0.8835, 0.3924], ["Ge", 0.3735, 0.6281, 0.3947], ["Si", 0.6115, 0.3698, 0.3978], ["Ge", 0.8779, 0.138, 0.3996], ["Si", 0.6161, 0.8824, 0.3858], ["Ge", 0.873, 0.6286, 0.3933], ["Si", 0.9996, 0.2518, 0.35], ["Ge", 0.2491, 0.9999, 0.35], ["Si", 0.999, 0.752, 0.3493], ["Ge", 0.2511, 0.501, 0.3492], ["Si", 0.5, 0.2495, 0.3503], ["Ge", 0.7563, 0.0085, 0.3503], ["Si", 0.4975, 0.7474, 0.3479], ["Ge", 0.7426, 0.4954, 0.3517], ["Si", 0.1223, 0.125, 0.3055], ["Ge", 0.3778, 0.375, 0.3055], ["Si", 0.1223, 0.625, 0.3055], ["Ge", 0.3778, 0.875, 0.3055], ["Si", 0.6223, 0.125, 0.3055], ["Ge", 0.8778, 0.375, 0.3055], ["Si", 0.6223, 0.625, 0.3055], ["Ge", 0.8778, 0.875, 0.3055], ["Si", 0.0027, 0.0, 0.2618], ["Ge", 0.2472, 0.25, 0.2618], ["Si", 0.0027, 0.5, 0.2618], ["Ge", 0.2472, 0.75, 0.2618], ["Si", 0.5027, 0.0, 0.2618], ["Ge", 0.7472, 0.25, 0.2618], ["Si", 0.5027, 0.5, 0.2618], ["Ge", 0.7472, 0.75, 0.2618], ["Si", 0.1223, 0.375, 0.2182], ["Ge", 0.3778, 0.125, 0.2182], ["Si", 0.1223, 0.875, 0.2182], ["Ge", 0.3778, 0.625, 0.2182], ["Si", 0.6223, 0.375, 0.2182], ["Ge", 0.8778, 0.125, 0.2182], ["Si", 0.6223, 0.875, 0.2182], ["Ge", 0.8778, 0.625, 0.2182], ["Si", 0.0027, 0.25, 0.1745], ["Ge", 0.2472, 0.0, 0.1745], ["Si", 0.0027, 0.75, 0.1745], ["Ge", 0.2472, 0.5, 0.1745], ["Si", 0.5027, 0.25, 0.1745], ["Ge", 0.7472, 0.0, 0.1745], ["Si", 0.5027, 0.75, 0.1745], ["Ge", 0.7472, 0.5, 0.1745], ["Si", 0.1223, 0.125, 0.1309], ["Ge", 0.3778, 0.375, 0.1309], ["Si", 0.1223, 0.625, 0.1309], ["Ge", 0.3778, 0.875, 0.1309], ["Si", 0.6223, 0.125, 0.1309], ["Ge", 0.8778, 0.375, 0.1309], ["Si", 0.6223, 0.625, 0.1309], ["Ge", 0.8778, 0.875, 0.1309], ["Si", 0.0092, 0.9929, 0.0892], ["Ge", 0.2509, 0.2522, 0.0858], ["Si", 0.0006, 0.5003, 0.0844], ["Ge", 0.2526, 0.7463, 0.0859], ["Si", 0.5085, 0.9981, 0.0854], ["Ge", 0.75, 0.2534, 0.0863], ["Si", 0.5029, 0.4971, 0.0872], ["Ge", 0.7551, 0.7461, 0.0863], ["Si", 0.1316, 0.383, 0.0408], ["Ge", 0.3916, 0.1344, 0.0428], ["Si", 0.1257, 0.8725, 0.0433], ["Ge", 0.3835, 0.6194, 0.0415], ["Si", 0.626, 0.3833, 0.0417], ["Ge", 0.8964, 0.1273, 0.049], ["Si", 0.6413, 0.8771, 0.0422], ["Ge", 0.8734, 0.6217, 0.0374], ["Si", 0.0317, 0.2298, 0.0035], ["Ge", 0.249, 0.0147, 0.0017], ["Si", 0.0211, 0.7365, 0.9976], ["Ge", 0.2372, 0.5243, 0.9891], ["Si", 0.5355, 0.2389, 0.9964], ["Ge", 0.7607, 0.0329, 0.9996], ["Si", 0.5373, 0.7266, 0.0038], ["Ge", 0.6916, 0.5465, 0.9924], ["O", 0.7655, 0.5415, 0.6424], ["Al", 0.1177, 0.9462, 0.7111], ["O", 0.3013, 0.7602, 0.8059], ["N", 0.4983, 0.3077, 0.9517], ["Al", 0.0057, 0.717, 0.8615], ["O", 0.6834, 0.4287, 0.7683], ["Al", 0.7696, 0.0669, 0.5905], ["N", 0.9349, 0.8708, 0.8709], ["O", 0.167, 0.3517, 0.5756], ["Al", 0.8623, 0.8774, 0.9239], ["O", 0.9341, 0.4055, 0.4587], ["O", 0.8806, 0.1103, 0.8328], ["Al", 0.6046, 0.8306, 0.8833], ["Al", 0.5121, 0.7661, 0.5787], ["Al", 0.8832, 0.1993, 0.9234], ["Al", 0.8426, 0.9898, 0.6658], ["O", 0.6181, 0.6586, 0.8692], ["O", 0.3226, 0.1619, 0.6972], ["Al", 0.7465, 0.6265, 0.9018], ["Al", 0.596, 0.2933, 0.7669], ["N", 0.3459, 0.2966, 0.6282], ["Al", 0.2958, 0.8615, 0.6303], ["Al", 0.7923, 0.8318, 0.7454], ["Al", 0.4181, 0.0623, 0.5578], ["Al", 0.3119, 0.1373, 0.641], ["Al", 0.3318, 0.3335, 0.5714], ["Al", 0.4266, 0.9086, 0.9319], ["Al", 0.3535, 0.8855, 0.7262], ["O", 0.8192, 0.2674, 0.647], ["O", 0.4416, 0.8844, 0.4619], ["O", 0.4653, 0.7928, 0.967], ["Al", 0.6621, 0.0937, 0.9267], ["Al", 0.6059, 0.9039, 0.6636], ["Al", 0.0675, 0.0232, 0.6032], ["O", 0.4963, 0.9648, 0.6987], ["O", 0.5713, 0.1174, 0.5483], ["Al", 0.3406, 0.4093, 0.7432], ["Al", 0.6881, 0.66, 0.5086], ["O", 0.7893, 0.9678, 0.7746], ["O", 0.7807, 0.2092, 0.57], ["Al", 0.2106, 0.1225, 0.9258], ["O", 0.407, 0.7248, 0.7243], ["O", 0.4568, 0.4951, 0.4825], ["O", 0.9105, 0.0231, 0.6135], ["O", 0.7191, 0.3036, 0.4957], ["O", 0.1432, 0.8815, 0.6035], ["O", 0.6025, 0.3343, 0.6717], ["N", 0.0862, 0.6194, 0.459], ["Al", 0.6999, 0.462, 0.6862], ["O", 0.2242, 0.7782, 0.4883], ["Al", 0.9266, 0.7751, 0.6833], ["O", 0.4318, 0.8228, 0.8846], ["Al", 0.3627, 0.846, 0.509], ["O", 0.9655, 0.3033, 0.8901], ["Al", 0.2962, 0.7618, 0.8624], ["O", 0.5197, 0.5279, 0.6334], ["O", 0.2572, 0.9306, 0.679], ["O", 0.2005, 0.3357, 0.7483], ["O", 0.9927, 0.8046, 0.539], ["O", 0.7726, 0.6809, 0.7689], ["O", 0.8077, 0.5669, 0.5059], ["N", 0.618, 0.069, 0.4644], ["O", 0.0963, 0.25, 0.8132], ["Al", 0.1786, 0.2095, 0.718], ["O", 0.3741, 0.0062, 0.7622], ["O", 0.0585, 0.049, 0.5467], ["Al", 0.6523, 0.5393, 0.6014], ["O", 0.4451, 0.2991, 0.7592], ["N", 0.8197, 0.0322, 0.942], ["Al", 0.4983, 0.5635, 0.8542], ["Al", 0.452, 0.0983, 0.7286], ["O", 0.3443, 0.5003, 0.5638], ["Al", 0.6425, 0.5861, 0.7639], ["O", 0.2772, 0.7008, 0.6292], ["O", 0.7354, 0.7784, 0.9202], ["N", 0.6381, 0.1331, 0.9836], ["O", 0.1915, 0.8499, 0.7453], ["O", 0.4987, 0.3489, 0.5509], ["Al", 0.8494, 0.3402, 0.596], ["N", 0.682, 0.0433, 0.6391], ["N", 0.262, 0.253, 0.8982], ["O", 0.3492, 0.6023, 0.8641], ["O", 0.2761, 0.5206, 0.7765], ["N", 0.142, 0.1217, 0.4635], ["Al", 0.8547, 0.3927, 0.7706], ["O", 0.1484, 0.6887, 0.8856], ["O", 0.6859, 0.9126, 0.8474], ["Al", 0.6869, 0.1879, 0.6698], ["Al", 0.0556, 0.4629, 0.57], ["O", 0.0781, 0.0993, 0.8949], ["Al", 0.9116, 0.265, 0.6947], ["O", 0.055, 0.9832, 0.8064], ["O", 0.6116, 0.5831, 0.7088], ["O", 0.686, 0.2026, 0.7995], ["O", 0.1978, 0.8901, 0.8545], ["O", 0.5266, 0.8957, 0.5429], ["O", 0.9485, 0.805, 0.7401], ["N", 0.7638, 0.8518, 0.688], ["Al", 0.1344, 0.4216, 0.7937], ["Al", 0.1948, 0.0968, 0.5196], ["O", 0.3684, 0.0145, 0.6096], ["O", 0.1227, 0.6406, 0.9834], ["O", 0.8407, 0.3798, 0.8277], ["O", 0.9004, 0.2315, 0.7594], ["O", 0.9522, 0.958, 0.4721], ["N", 0.2764, 0.4839, 0.9372], ["Al", 0.0163, 0.131, 0.7894], ["O", 0.7851, 0.9801, 0.5424], ["Al", 0.0908, 0.6989, 0.5104], ["Al", 0.478, 0.6441, 0.6768], ["Al", 0.8269, 0.9543, 0.8324], ["O", 0.7087, 0.4086, 0.5777], ["O", 0.1532, 0.1402, 0.6251], ["Al", 0.0663, 0.9721, 0.8629], ["O", 0.9984, 0.9236, 0.6753], ["O", 0.8952, 0.5968, 0.8762], ["O", 0.3075, 0.9837, 0.5255], ["Al", 0.121, 0.2775, 0.8689], ["Al", 0.6403, 0.987, 0.517], ["O", 0.9596, 0.8089, 0.9603], ["O", 0.0935, 0.0894, 0.7368], ["Al", 0.4539, 0.3935, 0.6556], ["O", 0.9872, 0.4903, 0.7742], ["O", 0.9337, 0.3853, 0.5461], ["Al", 0.6225, 0.3666, 0.9174], ["N", 0.7226, 0.2322, 0.8983], ["O", 0.5084, 0.4207, 0.8799], ["O", 0.1376, 0.1405, 0.9817], ["N", 0.9921, 0.4276, 0.6228], ["N", 0.1163, 0.4502, 0.8525], ["Al", 0.9384, 0.9505, 0.5259], ["O", 0.7167, 0.807, 0.4871], ["O", 0.0691, 0.2725, 0.6825], ["Al", 0.8418, 0.4167, 0.5031], ["O", 0.9346, 0.2681, 0.9692], ["O", 0.954, 0.7079, 0.6302], ["O", 0.9501, 0.6193, 0.7016], ["Al", 0.2749, 0.6331, 0.5799], ["O", 0.3114, 0.1898, 0.544], ["Al", 0.6415, 0.2729, 0.5485], ["O", 0.3664, 0.7429, 0.5529], ["Al", 0.3741, 0.3573, 0.9182], ["Al", 0.4813, 0.5024, 0.5366], ["O", 0.5095, 0.5948, 0.7956], ["O", 0.5663, 0.9726, 0.917], ["O", 0.8331, 0.4006, 0.7119], ["Al", 0.9586, 0.652, 0.7606], ["N", 0.5915, 0.6281, 0.5548], ["N", 0.2958, 0.9946, 0.9477], ["Al", 0.0516, 0.7533, 0.5903], ["Al", 0.158, 0.8456, 0.7992], ["Al", 0.2131, 0.5439, 0.8873], ["N", 0.7105, 0.5, 0.9373], ["O", 0.6181, 0.165, 0.727], ["Al", 0.9502, 0.4452, 0.863], ["Al", 0.9274, 0.5548, 0.6512], ["N", 0.1162, 0.6193, 0.561], ["N", 0.5131, 0.7833, 0.6368], ["O", 0.0423, 0.7171, 0.8062], ["Al", 0.7638, 0.118, 0.7567], ["O", 0.392, 0.4807, 0.6972], ["Al", 0.3663, 0.6523, 0.7745], ["Al", 0.7822, 0.2351, 0.8436], ["O", 0.8282, 0.1166, 0.7018], ["O", 0.6196, 0.6305, 0.4529], ["Al", 0.1251, 0.3084, 0.6291]]}, "structure_after_r2scan": {"lattice_angstrom": [[11.106, 0.0, 0.0], [0.0, 11.106, 0.0], [0.0, 0.0, 31.814]], "sites_fractional": [["Si", 0.0232, 0.0235, 0.4391], ["Ge", 0.2188, 0.2169, 0.4285], ["Si", 0.0077, 0.5052, 0.4355], ["Ge", 0.2044, 0.7188, 0.4362], ["Si", 0.5122, 0.9832, 0.4359], ["Ge", 0.698, 0.2048, 0.4465], ["Si", 0.5151, 0.5257, 0.4374], ["Ge", 0.7282, 0.7486, 0.4326], ["Si", 0.1199, 0.3774, 0.3906], ["Ge", 0.3869, 0.1183, 0.3954], ["Si", 0.1137, 0.8761, 0.3937], ["Ge", 0.3729, 0.6282, 0.3945], ["Si", 0.6106, 0.3648, 0.3984], ["Ge", 0.8754, 0.1341, 0.3996], ["Si", 0.6187, 0.876, 0.3862], ["Ge", 0.8752, 0.6236, 0.3938], ["Si", 0.9962, 0.2488, 0.3497], ["Ge", 0.245, 0.9974, 0.3507], ["Si", 0.9978, 0.7493, 0.3492], ["Ge", 0.2508, 0.4993, 0.3489], ["Si", 0.4992, 0.2491, 0.3498], ["Ge", 0.7547, 0.0059, 0.3501], ["Si", 0.4968, 0.7468, 0.3477], ["Ge", 0.7422, 0.4934, 0.352], ["Si", 0.1223, 0.125, 0.3055], ["Ge", 0.3778, 0.375, 0.3055], ["Si", 0.1223, 0.625, 0.3055], ["Ge", 0.3778, 0.875, 0.3055], ["Si", 0.6223, 0.125, 0.3055], ["Ge", 0.8778, 0.375, 0.3055], ["Si", 0.6223, 0.625, 0.3055], ["Ge", 0.8778, 0.875, 0.3055], ["Si", 0.0027, 0.0, 0.2618], ["Ge", 0.2472, 0.25, 0.2618], ["Si", 0.0027, 0.5, 0.2618], ["Ge", 0.2472, 0.75, 0.2618], ["Si", 0.5027, 0.0, 0.2618], ["Ge", 0.7472, 0.25, 0.2618], ["Si", 0.5027, 0.5, 0.2618], ["Ge", 0.7472, 0.75, 0.2618], ["Si", 0.1223, 0.375, 0.2182], ["Ge", 0.3778, 0.125, 0.2182], ["Si", 0.1223, 0.875, 0.2182], ["Ge", 0.3778, 0.625, 0.2182], ["Si", 0.6223, 0.375, 0.2182], ["Ge", 0.8778, 0.125, 0.2182], ["Si", 0.6223, 0.875, 0.2182], ["Ge", 0.8778, 0.625, 0.2182], ["Si", 0.0027, 0.25, 0.1745], ["Ge", 0.2472, 0.0, 0.1745], ["Si", 0.0027, 0.75, 0.1745], ["Ge", 0.2472, 0.5, 0.1745], ["Si", 0.5027, 0.25, 0.1745], ["Ge", 0.7472, 0.0, 0.1745], ["Si", 0.5027, 0.75, 0.1745], ["Ge", 0.7472, 0.5, 0.1745], ["Si", 0.1223, 0.125, 0.1309], ["Ge", 0.3778, 0.375, 0.1309], ["Si", 0.1223, 0.625, 0.1309], ["Ge", 0.3778, 0.875, 0.1309], ["Si", 0.6223, 0.125, 0.1309], ["Ge", 0.8778, 0.375, 0.1309], ["Si", 0.6223, 0.625, 0.1309], ["Ge", 0.8778, 0.875, 0.1309], ["Si", 0.009, 0.9922, 0.0895], ["Ge", 0.2496, 0.2519, 0.0862], ["Si", 0.9991, 0.5005, 0.0847], ["Ge", 0.2514, 0.746, 0.0862], ["Si", 0.508, 0.9979, 0.0858], ["Ge", 0.7496, 0.2526, 0.0868], ["Si", 0.5018, 0.4955, 0.0873], ["Ge", 0.7544, 0.746, 0.0867], ["Si", 0.1271, 0.3803, 0.0414], ["Ge", 0.3878, 0.132, 0.0433], ["Si", 0.1223, 0.8699, 0.0436], ["Ge", 0.3819, 0.6196, 0.0418], ["Si", 0.6246, 0.38, 0.0424], ["Ge", 0.8926, 0.1242, 0.0494], ["Si", 0.6378, 0.8749, 0.0425], ["Ge", 0.8701, 0.619, 0.0381], ["Si", 0.0263, 0.2273, 0.004], ["Ge", 0.2447, 0.0113, 0.0026], ["Si", 0.0161, 0.7344, 0.9988], ["Ge", 0.2306, 0.5217, 0.9905], ["Si", 0.531, 0.2359, 0.9975], ["Ge", 0.7554, 0.0288, 0.0004], ["Si", 0.5355, 0.7249, 0.0036], ["Ge", 0.688, 0.5429, 0.9935], ["O", 0.7513, 0.5369, 0.6436], ["Al", 0.1114, 0.939, 0.7103], ["O", 0.2901, 0.7525, 0.806], ["N", 0.4919, 0.3062, 0.9532], ["Al", 0.9958, 0.7113, 0.8621], ["O", 0.6735, 0.4219, 0.7698], ["Al", 0.7671, 0.0582, 0.5912], ["N", 0.9265, 0.8657, 0.8718], ["O", 0.1671, 0.355, 0.5862], ["Al", 0.8542, 0.8727, 0.9248], ["O", 0.9392, 0.3992, 0.4603], ["O", 0.8682, 0.1035, 0.833], ["Al", 0.596, 0.8244, 0.884], ["Al", 0.5086, 0.7588, 0.5774], ["Al", 0.8716, 0.1977, 0.9244], ["Al", 0.8336, 0.9817, 0.6663], ["O", 0.6079, 0.6533, 0.8703], ["O", 0.3127, 0.1565, 0.6971], ["Al", 0.7376, 0.6223, 0.9024], ["Al", 0.5829, 0.2883, 0.7673], ["N", 0.3788, 0.2688, 0.6227], ["Al", 0.3114, 0.8504, 0.6313], ["Al", 0.7783, 0.8229, 0.7455], ["Al", 0.4029, 0.0769, 0.5597], ["Al", 0.3077, 0.1319, 0.6409], ["Al", 0.3282, 0.3287, 0.5722], ["Al", 0.4187, 0.9039, 0.9318], ["Al", 0.3414, 0.8745, 0.7269], ["O", 0.814, 0.2537, 0.6471], ["O", 0.4357, 0.8833, 0.4615], ["O", 0.4605, 0.7884, 0.9669], ["Al", 0.6534, 0.0888, 0.9275], ["Al", 0.5982, 0.895, 0.6631], ["Al", 0.0674, 0.0088, 0.6041], ["O", 0.4891, 0.9537, 0.6986], ["O", 0.5592, 0.1096, 0.548], ["Al", 0.3259, 0.4052, 0.7413], ["Al", 0.6879, 0.6498, 0.5085], ["O", 0.7765, 0.9594, 0.7749], ["O", 0.773, 0.1998, 0.5697], ["Al", 0.2033, 0.1193, 0.9269], ["O", 0.3885, 0.7144, 0.7234], ["O", 0.4476, 0.4997, 0.4807], ["O", 0.9081, 0.0125, 0.6136], ["O", 0.7201, 0.2942, 0.4957], ["O", 0.1432, 0.8649, 0.6055], ["O", 0.5994, 0.3278, 0.673], ["N", 0.0903, 0.6132, 0.4612], ["Al", 0.6873, 0.4589, 0.6881], ["O", 0.2272, 0.7738, 0.4905], ["Al", 0.9157, 0.7674, 0.6843], ["O", 0.4224, 0.818, 0.8846], ["Al", 0.3673, 0.8454, 0.5113], ["O", 0.9566, 0.2977, 0.891], ["Al", 0.2863, 0.7564, 0.8625], ["O", 0.5078, 0.52, 0.6322], ["O", 0.2526, 0.918, 0.6788], ["O", 0.1878, 0.3287, 0.7482], ["O", 0.9893, 0.7954, 0.5398], ["O", 0.7583, 0.6731, 0.7692], ["O", 0.8047, 0.553, 0.5079], ["N", 0.618, 0.0629, 0.4647], ["O", 0.0857, 0.2425, 0.8136], ["Al", 0.1688, 0.2009, 0.7188], ["O", 0.3643, 0.9968, 0.7618], ["O", 0.0559, 0.036, 0.5472], ["Al", 0.6417, 0.5299, 0.6018], ["O", 0.4339, 0.3059, 0.7602], ["N", 0.8126, 0.0297, 0.9423], ["Al", 0.4884, 0.559, 0.8545], ["Al", 0.4438, 0.0844, 0.7274], ["O", 0.3402, 0.4933, 0.5628], ["Al", 0.628, 0.5783, 0.7639], ["O", 0.2926, 0.6762, 0.6358], ["O", 0.727, 0.7736, 0.9212], ["N", 0.6314, 0.1281, 0.9848], ["O", 0.1796, 0.843, 0.7455], ["O", 0.494, 0.3417, 0.545], ["Al", 0.8385, 0.3309, 0.5967], ["N", 0.6767, 0.0342, 0.6388], ["N", 0.2531, 0.2536, 0.8999], ["O", 0.3394, 0.5965, 0.8651], ["O", 0.262, 0.5156, 0.7751], ["N", 0.1355, 0.1122, 0.4624], ["Al", 0.8423, 0.3867, 0.7715], ["O", 0.1385, 0.6828, 0.8863], ["O", 0.6782, 0.9031, 0.8476], ["Al", 0.6778, 0.1792, 0.6694], ["Al", 0.0496, 0.4573, 0.5734], ["O", 0.0759, 0.096, 0.8937], ["Al", 0.8967, 0.2556, 0.6973], ["O", 0.0425, 0.9762, 0.8067], ["O", 0.5929, 0.5711, 0.71], ["O", 0.6732, 0.1965, 0.7999], ["O", 0.1878, 0.8836, 0.8543], ["O", 0.5268, 0.8754, 0.5382], ["O", 0.9345, 0.7965, 0.741], ["N", 0.7541, 0.8428, 0.6876], ["Al", 0.1231, 0.4144, 0.7937], ["Al", 0.188, 0.0874, 0.5185], ["O", 0.3584, 0.0086, 0.609], ["O", 0.1179, 0.6384, 0.9843], ["O", 0.8303, 0.3717, 0.8286], ["O", 0.889, 0.2248, 0.7599], ["O", 0.9446, 0.9527, 0.4732], ["N", 0.267, 0.4783, 0.9379], ["Al", 0.0048, 0.1241, 0.7898], ["O", 0.7775, 0.9711, 0.5432], ["Al", 0.0951, 0.6925, 0.5126], ["Al", 0.4353, 0.6348, 0.671], ["Al", 0.8181, 0.9466, 0.8326], ["O", 0.6991, 0.3985, 0.5789], ["O", 0.1448, 0.135, 0.6259], ["Al", 0.058, 0.967, 0.863], ["O", 0.9895, 0.9151, 0.6762], ["O", 0.8856, 0.5907, 0.8765], ["O", 0.309, 0.9847, 0.5259], ["Al", 0.1109, 0.2707, 0.869], ["Al", 0.6318, 0.984, 0.518], ["O", 0.9518, 0.8052, 0.9615], ["O", 0.084, 0.0807, 0.7368], ["Al", 0.453, 0.3805, 0.6546], ["O", 0.9745, 0.484, 0.7749], ["O", 0.934, 0.3727, 0.5474], ["Al", 0.6158, 0.3634, 0.9184], ["N", 0.7123, 0.2277, 0.8993], ["O", 0.499, 0.417, 0.8813], ["O", 0.1331, 0.1385, 0.9826], ["N", 0.9732, 0.4201, 0.6238], ["N", 0.1064, 0.4432, 0.8525], ["Al", 0.9308, 0.9399, 0.5267], ["O", 0.7268, 0.7934, 0.4868], ["O", 0.0541, 0.2631, 0.6843], ["Al", 0.8435, 0.4047, 0.5038], ["O", 0.9272, 0.2638, 0.9702], ["O", 0.9435, 0.6995, 0.6309], ["O", 0.9388, 0.6113, 0.7024], ["Al", 0.274, 0.6231, 0.5835], ["O", 0.2928, 0.1935, 0.542], ["Al", 0.635, 0.2653, 0.5478], ["O", 0.3557, 0.7429, 0.5576], ["Al", 0.3704, 0.3554, 0.9185], ["Al", 0.4758, 0.4956, 0.5344], ["O", 0.4969, 0.5893, 0.7965], ["O", 0.5587, 0.9675, 0.9173], ["O", 0.8209, 0.3933, 0.7124], ["Al", 0.9461, 0.645, 0.7614], ["N", 0.5863, 0.6194, 0.5544], ["N", 0.29, 0.9923, 0.9484], ["Al", 0.0424, 0.7453, 0.5915], ["Al", 0.1461, 0.8378, 0.7993], ["Al", 0.2022, 0.5377, 0.887], ["N", 0.704, 0.4961, 0.9382], ["O", 0.6021, 0.1566, 0.7278], ["Al", 0.9402, 0.4387, 0.8632], ["Al", 0.9118, 0.5475, 0.6526], ["N", 0.1145, 0.6127, 0.5644], ["N", 0.495, 0.7865, 0.6347], ["O", 0.0307, 0.7105, 0.8069], ["Al", 0.7489, 0.1092, 0.7576], ["O", 0.3702, 0.4672, 0.6925], ["Al", 0.3541, 0.6448, 0.7744], ["Al", 0.7698, 0.2278, 0.844], ["O", 0.8135, 0.1078, 0.7031], ["O", 0.6228, 0.6219, 0.4522], ["Al", 0.0912, 0.296, 0.6311]]}, "definitions": "The barrier for holes is the channel's valence edge less the insulator's, and that for electrons is the insulator's conduction edge less the channel's. By our own rule, the glass's valence edge passes over one filled level for every 20 anions, which in oxides usually puts it 0.2 to 0.7 eV under the highest, and with nitrogen can put it further. Its conduction edge passes over up to as many empty levels that are spread over fewer than ten atoms.", "run_times": ["r²SCAN and HSE06 on the channel's crystal in our DFT code (8 atoms): 40 s on 16 vCPUs (AMD EPYC).", "melt, quench and vibrations of the glass with PET-MAD, 6 runs (130 atoms): 1,934 to 3,005 s each on 4 vCPUs (AMD EPYC).", "r²SCAN relaxation of the glass in our DFT code, 6 runs (130 atoms): 76 to 394 s each on 16 vCPUs (AMD EPYC, Intel Xeon).", "levels of the glass in our DFT code, once with HSE06 and twice with dielectric-dependent PBE0, 6 runs (130 atoms): 138 to 437 s each on 16 vCPUs (AMD EPYC, Intel Xeon).", "melt and quench of the insulator on the channel with PET-MAD, 10 runs (254 atoms): 890 to 4,679 s each on 16 vCPUs (AMD EPYC, Intel Xeon).", "r²SCAN relaxation of the stack in our DFT code, 10 runs (254 atoms): 188 to 488 s each on 16 vCPUs (Intel Xeon)."]}